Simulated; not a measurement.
{"formula": "BaCoTeO5", "space_group": "C2/c", "property": "band gap and magnetic moments under pressure", "method": {"name": "r²SCAN+U (U = 2.3 eV on Co), from cells of slightly less and more volume with the shape and atoms relaxed, at 0 K", "program": "dft", "known_error": "In our tests of r²SCAN on nine mostly stiff crystals without moments, the gap's dE/d ln V was on average 1.0 eV from the measured one and its dE/dP 7 meV per GPa, though a soft crystal's error per GPa can be many times that, and those tests say nothing of a magnet's slopes."}, "notes": ["The slopes leave out spin–orbit coupling, which can change them.", "The remaining notes are on the crystal's structure and ground state.", "In our tests on oxides, the gap in r²SCAN with a U missed measured ones by 0.5 eV on average, and was about as often too wide as too narrow.", "r²SCAN+U can choose the wrong magnetic order, or give one to a crystal that really has none."], "caution": "Some of these results are doubtful; see the notes after them.", "structure": {"cell": {"a": 6.959, "b": 9.649, "c": 7.454, "beta": 112.23}, "sites": [["Ba", "4e", 0, 0.3367, 0.25], ["Co", "4e", 0, 0.6924, 0.25], ["Te", "4a", 0, 0, 0], ["O", "4e", 0, 0.0605, 0.25], ["O", "8f", 0.0912, 0.1843, 0.5873], ["O", "8f", 0.2154, 0.4389, 0.9225]], "relaxed_in": "r²SCAN+U (U = 2.3 eV on Co)", "starting_structure": "a calculated one from the Alexandria database"}, "values": {"gap_slope_with_pressure_meV_per_GPa": 37.9, "gap_slope_with_log_volume_eV": -2.74, "least_direct_gap_slope_with_log_volume_eV": null, "log_moment_slope_with_log_volume": 0.03, "hydrostatic_bulk_modulus_GPa": 72.3}, "ground_state": {"method": "r²SCAN+U", "program": "dft", "energy_above_hull_meV_per_atom": 32, "band_gap_eV": 1.91, "band_gap_with_spin_orbit_eV": 1.91, "magnetic_order": "antiferromagnetic"}, "notes_on_the_results": {"notes": ["With 2% less and more volume (steps of 0.02 in ln V), and the shape and atoms relaxed, in the same magnetic order, the pressure changes by +1.49 and −1.40 GPa, which is a bulk modulus of 72.3 GPa. Each 1% of volume changes a by 0.87%, b by 0.24% and c by 0.36%, and the angles too.", "The r²SCAN+U gap changes by +58 meV when squeezed and by −51 meV when stretched, so dE/d ln V is −2.74 eV and dE/dP is 37.9 meV per GPa.", "The least direct gap changes by +63 meV when squeezed and by −51 meV when stretched. Those make no single slope. The squeezed side alone gives a dE/d ln V of −3.15 eV and the stretched side −2.55, and neither counts as a result.", "The integral of the spin density's size, which is 0.37 μB per atom, changes by −0.06% when squeezed and by +0.07% when stretched, so d ln m/d ln V is 0.03.", "Its elastic constants didn't settle whether the structure is mechanically stable, and these results are for it with its symmetry kept."]}, "run_times": {"this_property": ["r²SCAN+U relaxation in a fixed cell, 7 runs (32 atoms, 90 k-points, spin-polarised): from 55 s (3 steps) to 1.7 min (5 steps) on 16 vCPUs (AMD EPYC), summing to 9.1 min.", "r²SCAN+U single point with band energies, 3 runs (32 atoms, 90 k-points, spin-polarised): from 48 s to 57 s (both of those: bands at 38 k-points) on 16 vCPUs (AMD EPYC), summing to 2.5 min.", "Together these used 3.1 vCPU-hours."]}}